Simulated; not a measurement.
{"step": "CH3OH* → CH3O* + H*", "covered_by": "Br*, 7 in the cell, or 6.3 a nm²", "face": "Mo(321)", "about": "Part of a network of reactions for the thermal atomic layer deposition of Mo on itself. The slab was cut from the crystal at rev-vdW-DF2's lattice (a = 3.149 Å), and is 8.2 Å thick, with its lowest 45% of atoms held. It has narrow (110) terraces, between close-packed steps. In rev-vdW-DF2's tests of this slab with Cl, CO and an adatom, a finer k-mesh than the energies' moved an energy of adsorption by up to 0.02 eV (0.9%), a wider cell (where the site was the same) by 0.010 eV (0.5%), and more held layers by 0.007 eV (0.4%), where the percentages are of those energies' mean size.", "method": "Plane-wave PAW DFT in our DFT code. rev-vdW-DF2 made the structures and vibrations, from starts that learned potentials proposed, and r²SCAN+rVV10, optB88-vdW and RPBE are single points on those structures. optB88-vdW is close kin to rev-vdW-DF2, so their agreement shows little. RPBE has no dispersion, so it binds large fragments too weakly, to the slab and to each other. A star marks what is adsorbed. Energies are electronic, with no zero-point energy unless they say so. PET-MAD ran with D3 dispersion. The slab is Mo66, with its lowest 30 atoms held, in a cell of 1.11 nm² by 25 Å, with a dipole correction. Its k-mesh is 2×2 shifted for structures and 3×3 for energies, which are extrapolated from a Gaussian smearing of 0.2 eV. Each energy had a search for lower electronic states. rev-vdW-DF2's also tested for a magnet, and the other methods have spin only where it found one. In a bond or a structure the slab's atoms are marked (s) and the layer's (l), and z is from the slab's highest atom under the layer alone. Atoms count as bonded within 1.22 times the sum of their covalent radii plus 0.1 Å, and hollows of different stacking aren't told apart. Wavenumbers are with the slab held still, so by the reduced mass the stretch of a bond to one of its atoms is too low, by up to about half where that atom is much the lighter. The layer is held still too, so the stretch of a heavy atom's bond to one of its light atoms can be several times too low. The layer's copies are spectators, and whatever the equation names is added to them. Every structure has that same count, which stay whole on the slab but are arranged anew, and its energy is taken against the layer alone, as its own search arranged it, which needn't be the lowest way. What is added can squeeze the spectators into the rest of a small cell, which can cost more than on a wide face at this coverage. Only a metal atom that is added, bare or in a complex, may bond to spectators, and not if one of its ligands is their like. Any other bond to one counts as another species, and so as another step. Whether such a layer would form, or last at a process's temperature, isn't tested here. Each reactant and product is at its lowest found, in a cell of its own with the whole layer.", "the_layer_alone_in_rev-vdW-DF2": {"copies_by_their_bonds": {"Br to 3 Mo": 4, "Br to 2 Mo": 3}}, "search": "The learned potential PET-MAD began 18 scans and 40 guesses with the bonds half made, tried tops in 64 further arrangements of the spectators, and refined the lowest. DFT tried 3 of its lowest paths, and a lower one may exist. Moves between sites, of the spectators too, are taken to be faster than the step.", "known_errors": ["Against 15 barriers of small molecules on Ru, Rh, Ir and NiAl, derived from measurements (three are those of functionals that match molecular beams, one of them RPBE), the mean absolute error was 0.41 eV (46% of the mean size) in rev-vdW-DF2, 0.50 (55%) in r²SCAN+rVV10, 0.35 (39%) in optB88-vdW and 0.16 (18%) in RPBE. On average rev-vdW-DF2 put the 7 from the gas 0.56 eV (77%) too low, the 5 splittings on the surface 0.29 eV (31%) too low and the 3 recombinations 0.28 eV (22%) too high. In rev-vdW-DF2, 29 differences between them of over 0.2 eV (0.87 on average) were 58% off, and 86% had the right sign. So rev-vdW-DF2 missed our pass mark (0.2 eV and 25%, with differences under 50% off and 85% right in sign). RPBE met it. Trends between faces are barely tested. No measured case had a halogen, a precursor or a large ligand, or was on Mo or a silicide.", "That check is of clean faces. Among spectators only two values were checked, water's binding among O on Ru and CO's barrier to burning among O on Rh (with 0.44 of a layer, against the measured 0.5), and the mean absolute error was 0.18 eV (20% of the mean size) in rev-vdW-DF2, 0.33 (37%) in r²SCAN+rVV10, 0.18 (21%) in optB88-vdW and 0.27 (30%) in RPBE. These are too few for a pass.", "A lower arrangement may exist. A fragment that is no step's reactant has seldom had such a start.", "Of 161 random states and tops on covered faces, a search twice as long from another seed found one lower by over 0.1 eV for 29 (18%), by 1.12 eV at most, and only a higher one for 25. It found one for 1 of the 2 that had none.", "In 14 random cases with no spin in the narrower cells, VASP's r²SCAN+rVV10 gave the saddles' heights over their two ends within 0.008 eV of this program's on average (1.0% of their mean size), and 0.04 eV at worst."], "outcome": "The top is a saddle that was converged on DFT's forces, with a negative curvature along its mode. DFT relaxations from its two sides gave the structures before and after it. Those could stop at 0.05 eV/Å, so either may be a shelf and no true minimum.", "top_above_the_reactants_eV": {"covered": {"rev-vdW-DF2": 0.31, "r²SCAN+rVV10": 0.36, "optB88-vdW": 0.35, "RPBE": 0.47, "range": "0.16 eV, 43% of their mean size (0.05 eV without RPBE)"}, "clean": {"rev-vdW-DF2": 0.3, "r²SCAN+rVV10": 0.37, "optB88-vdW": 0.32, "RPBE": 0.43}}, "top_above_the_free_molecule_eV": {"covered": {"rev-vdW-DF2": -0.46, "r²SCAN+rVV10": -0.58, "optB88-vdW": -0.46, "RPBE": 0.54, "range": "1.12 eV, 220% of their mean size (0.12 eV without RPBE)", "signs": "differ, but only by RPBE's"}, "clean": {"rev-vdW-DF2": -0.74, "r²SCAN+rVV10": -0.83, "optB88-vdW": -0.73, "RPBE": -0.03}}, "top_above_the_products_eV": {"covered": {"rev-vdW-DF2": 1.68, "r²SCAN+rVV10": 1.83, "optB88-vdW": 1.71, "RPBE": 1.73, "range": "0.15 eV, 9% of their mean size (0.15 eV without RPBE)"}, "clean": {"rev-vdW-DF2": 2.03, "r²SCAN+rVV10": 2.23, "optB88-vdW": 2.09, "RPBE": 2.12}}, "reaction_energy_eV": {"covered": {"rev-vdW-DF2": -1.37, "r²SCAN+rVV10": -1.47, "optB88-vdW": -1.36, "RPBE": -1.26, "range": "0.21 eV, 15% of their mean size (0.11 eV without RPBE)", "signs": "agree"}, "clean": {"rev-vdW-DF2": -1.73, "r²SCAN+rVV10": -1.87, "optB88-vdW": -1.78, "RPBE": -1.7}}, "rise_of_the_top_from_the_clean_face_eV": {"rev-vdW-DF2": 0.28, "r²SCAN+rVV10": 0.25, "optB88-vdW": 0.28, "RPBE": 0.56, "range": "0.31 eV, 91% of their mean size (0.03 eV without RPBE)", "signs": "agree"}, "rates": {"about": "By transition-state theory, at kT/h over the highest in free energy of the top and the two sides, with no tunnelling, diffusion or count of equivalent paths. Where two fragments meet, a constant is per site, and is to be multiplied by both coverages. The adsorbate's atoms vibrate harmonically on a rigid slab, with imaginary modes and those under 50 cm⁻¹ raised to that, which understates the entropy of what is loosely bound. They leave out the layer's own vibrations and the entropy of its arrangements.", "°C": [200, 300, 400], "forward": {"rev-vdW-DF2_zero_point_change_to_the_top_eV": -0.19, "rev-vdW-DF2_prefactor_over_the_top_at_300_°C_per_s": "4.5e+12", "log10_rate_constant_per_s": {"rev-vdW-DF2": [11.3, 11.6, 11.8], "r²SCAN+rVV10": [10.7, 11.1, 11.4], "optB88-vdW": [10.8, 11.2, 11.5], "RPBE": [9.6, 10.2, 10.6], "range": [1.7, 1.4, 1.2], "range_without_RPBE": [0.6, 0.5, 0.4]}}, "backward": {"rev-vdW-DF2_zero_point_change_to_the_top_eV": -0.09, "rev-vdW-DF2_prefactor_over_the_top_at_300_°C_per_s": "5.9e+12", "log10_rate_constant_per_s": {"rev-vdW-DF2": [-4.3, -1.3, 0.9], "r²SCAN+rVV10": [-5.9, -2.6, -0.2], "optB88-vdW": [-4.7, -1.5, 0.6], "RPBE": [-4.8, -1.7, 0.5], "range": [1.6, 1.3, 1.1], "range_without_RPBE": [1.6, 1.3, 1.1]}}, "from_the_gas": {"about": "Of an ideal gas that is trapped at every collision, and then either leaves or takes this step, on 15 sites a nm². It assumes a free way to where the path begins, which may be a ready hole in the layer, so the real chance may be orders of magnitude lower.", "collisions_per_site_and_s_at_10_Pa": [14000.0, 13000.0, 12000.0], "log10_chance_per_collision_if_the_way_in_is_free": {"rev-vdW-DF2": [0.0, -0.1, -0.2], "r²SCAN+rVV10": [0.0, 0.0, 0.0], "optB88-vdW": [0.0, -0.1, -0.2], "RPBE": [-8.8, -7.9, -7.3], "range": [8.8, 7.9, 7.3], "range_without_RPBE": [0.0, 0.1, 0.2]}}}, "in_rev-vdW-DF2": {"apart": {"CH3OH*": "O to 2 Mo", "CH3O*": "O to 2 Mo", "H*": "H to 3 Mo"}, "along_the_path": {"before": {"eV_against_the_top_on_the_structures_mesh": -0.3, "parting_O5–H6_Å": 1.0, "bonded": "O to 2 Mo"}, "top": {"eV_against_the_top_on_the_structures_mesh": 0.0, "parting_O5–H6_Å": 1.31, "bonded": "O to 2 Mo"}, "after": {"eV_against_the_top_on_the_structures_mesh": -1.67, "parting_O5–H6_Å": 3.15, "bonded": "O to 2 Mo; H to 3 Mo"}}, "at_the_top": {"bonds_to_the_slab_Å": {"O5–Mo(s)": [2.2, 2.31]}, "own_bonds_Å": {"C1–H2": 1.1, "C1–H3": 1.1, "C1–H4": 1.1, "C1–O5": 1.45}, "bader_charge_e": -0.41, "bader_charges_e": {"C1": 0.43, "H2": 0.04, "H3": 0.04, "H4": 0.03, "O5": -1.07, "H6": 0.14}, "work_function_eV": {"the_layer_alone": 4.72, "with_it": 4.44}, "wavenumbers_cm-1": "1397i 143 181 222 254 284 324 504 919 1051 1122 1157 1399 1427 1429 2951 3037 3044", "to_the_nearest_spectators_Å": ["H3–Br(l) 2.94", "H2–Br(l) 3.03", "C1–Br(l) 3.28"], "structure_Å": "C1 0.00 0.00 2.58; H2 1.04 -0.29 2.77; H3 -0.15 1.06 2.80; H4 -0.68 -0.61 3.19; O5 -0.30 -0.22 1.18; H6 0.39 0.54 0.37; Mo(s) -2.29 -0.25 0.01; Mo(s) -0.28 -2.06 -0.03; Br(l) -0.18 3.71 1.52; Br(l) 3.33 1.40 1.74; Br(l) -3.10 0.99 2.16"}}, "doubts": ["The barrier to getting through the layer from the gas has no estimate here, and may be what limits this step."], "run_times": ["a search for a fragment's layers with the learned potential PET-MAD (80 atoms): 1,200 s on 16 vCPUs (AMD EPYC).", "anneals by molecular dynamics, and relaxations with a learned potential, and not DFT (73 atoms): 96 s on one shared H100.", "relaxations with a learned potential, and not DFT (73 atoms): 1 s on one shared H100.", "rev-vdW-DF2 relaxation of a slab in our DFT code, 5 runs (73 atoms): 54 to 90 s each on 16 vCPUs (AMD EPYC).", "rev-vdW-DF2 single point on a slab in our DFT code, with a search for lower electronic states, 3 runs (73 to 79 atoms): 28 to 418 s each on 16 vCPUs (AMD EPYC).", "a search for a fragment's poses with the learned potential PET-MAD (72 atoms): 202 s on 16 vCPUs (Intel Xeon).", "a search for a step's saddles with the learned potential PET-MAD, 2 runs (72 to 79 atoms): 968 to 1,815 s each on 16 vCPUs (AMD EPYC, Intel Xeon).", "a search for a fragment's poses among spectators with the learned potential PET-MAD (79 atoms): 609 s on 16 vCPUs (Intel Xeon).", "rev-vdW-DF2 search for a saddle and its ends in our DFT code, with the learned potential PET-MAD choosing the steps (79 atoms): 792 s on 16 vCPUs (AMD EPYC).", "r²SCAN+rVV10 single point on a slab in our DFT code, with a search for lower electronic states, 2 runs (73 to 79 atoms): 162 to 178 s each on 16 vCPUs (AMD EPYC).", "optB88-vdW single point on a slab in our DFT code, with a search for lower electronic states, 2 runs (73 to 79 atoms): 58 to 127 s each on 16 vCPUs (AMD EPYC, Intel Xeon).", "RPBE single point on a slab in our DFT code, with a search for lower electronic states, 2 runs (73 to 79 atoms): 40 to 48 s each on 16 vCPUs (AMD EPYC).", "rev-vdW-DF2 force constants of an adsorbate by finite differences in our DFT code (79 atoms): 846 s on 16 vCPUs (Intel Xeon)."]}